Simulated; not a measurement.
{"formula": "Ba2Au3In4Bi", "space_group": "P-4m2", "property": "plasma frequency and Fermi velocity", "method": {"name": "r²SCAN", "program": "The DFT code and BoltzTraP2 26.3.1", "known_error": "In our tests on 28 metals, its plasma frequencies missed the measured ones by 13% in the median and were mostly too high, most of all in the magnets Fe and FeSn, at 1.7 and 2.6 times the measured."}, "notes": ["BoltzTraP2 interpolated the bands from 1260 irreducible k-points. The sums over the Fermi surface are at 300 K, without spin–orbit coupling. The plasma frequency is Drude's, unscreened. All electrons are taken to have one mean free path λ, which isn't calculated. Correlations that make electrons heavier are left out."], "values": {"plasma_frequency_eV": 3.26, "rms_fermi_velocity_1e5_m_per_s": 5.44, "resistivity_times_mean_free_path_1e-16_ohm_m2": 26.9, "lowest_plasma_frequency_eV": 1.82, "highest_plasma_frequency_eV": 3.78, "resistivity_times_mean_free_path_along_best_axis_1e-16_ohm_m2": 20.5, "resistivity_times_mean_free_path_along_worst_axis_1e-16_ohm_m2": 71.6}, "structure": {"cell": {"a": 4.887, "c": 11.651}, "sites": [["Ba", "2g", 0, 0.5, 0.2543], ["Au", "1a", 0, 0, 0], ["Au", "2g", 0, 0.5, 0.6211], ["In", "1c", 0.5, 0.5, 0.5], ["In", "1d", 0, 0, 0.5], ["In", "2g", 0, 0.5, 0.8552], ["Bi", "1b", 0.5, 0.5, 0]], "relaxed_in": "r²SCAN", "starting_structure": "a calculated one from the Alexandria database"}, "ground_state": {"method": "r²SCAN", "program": "dft", "energy_above_hull_meV_per_atom": 58, "magnetic_order": "none"}, "notes_on_the_results": {"notes": ["The plasma frequency is 3.78 eV in the ab plane and 1.82 along c, with a root mean square of 3.26. On their own k-mesh, these sums have 0.38 states per eV and atom at the Fermi level.", "The resistivity times λ is 20.5 × 10⁻¹⁶ Ω m² in the ab plane and 71.6 along c, with a harmonic mean of 26.9."]}, "run_times": {"this_property": ["r²SCAN single point with band energies (10 atoms, 192 k-points, bands at 40 k-points): 37 s on 4 vCPUs (AMD EPYC).", "r²SCAN single point with band energies, 8 runs (10 atoms, 192 k-points): from 10 s (bands at 84 k-points) to 90 s (bands at 1,260 k-points) on 16 vCPUs (AMD EPYC), summing to 5.3 min.", "BoltzTraP2, band interpolation and Boltzmann transport, 5 runs (10 atoms, 5 bands): from 3 s (40 irreducible k-points) to 12 s (1,260 irreducible k-points) on 4 vCPUs (AMD EPYC), summing to 27 s.", "Together these used 89 vCPU-minutes."]}}